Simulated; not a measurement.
{"formula": "Rb2SnS3", "space_group": "C2/m", "property": "effective masses", "method": {"name": "r²SCAN+rVV10 without spin–orbit coupling or phonons, as the bare bands' conductivity masses, averaged over each edge's carriers at 300 K", "program": "The DFT code and BoltzTraP2 26.3.1", "known_error": "In our tests against HSE06 with spin–orbit coupling, r²SCAN's mean masses were 8% off for the electrons of 12 semiconductors and 13% off for the holes of nine, which were mostly too light."}, "notes": ["A carrier's mass is the harmonic mean over directions.", "The distance to the next band is the least at one k-point, among the states within 0.1 eV of the edge.", "Coordinates of k are in the reciprocal axes of the conventional cell.", "The remaining notes are on the crystal's structure and ground state.", "The gap in r²SCAN+rVV10 is typically 20 to 30% too narrow, by our tests."], "structure": {"cell": {"a": 13.905, "b": 6.974, "c": 9.815, "beta": 125.46}, "sites": [["Rb", "4i", 0.0815, 0, 0.3648], ["Rb", "4i", 0.3173, 0, 0.1889], ["Sn", "4i", 0.3729, 0, 0.8062], ["S", "4g", 0, 0.2407, 0], ["S", "4i", 0.1924, 0, 0.7736], ["S", "4i", 0.3788, 0, 0.5729]], "relaxed_in": "r²SCAN+rVV10", "starting_structure": "a calculated one, made by putting other elements into a structure from the Materials Project or the Crystallography Open Database and relaxing it with the learned potential PET-OMat"}, "values": {"electron_mass_mₑ": 0.51, "electron_masses_by_direction_mₑ": {"along b": 0.44, "at 9° from [10−1]": 0.48, "at 15° from [101]": 0.65}, "electron_density_of_states_mass_mₑ": 0.48, "effective_density_of_conduction_states_at_300_K_per_cm3": 8.3e+18, "conduction_bottom_at": "Γ", "distance_to_the_next_conduction_band_eV": 0.16, "hole_mass_mₑ": 2.1, "hole_masses_by_direction_mₑ": {"along b": 0.76, "at 17° from the normal to the ab plane": 12, "at 17° from a": 33}, "hole_density_of_states_mass_mₑ": 7.2, "effective_density_of_valence_states_at_300_K_per_cm3": 4.9e+20, "valence_top_at": "zone-boundary point k = (1, 0, 0)", "distance_to_the_next_valence_band_eV": 0.0}, "ground_state": {"method": "r²SCAN+rVV10", "program": "dft", "energy_above_hull_meV_per_atom": 0, "magnetic_order": "none"}, "notes_on_the_results": {"notes": ["The valence band comes within 0.02 eV of its top at Γ too."]}, "run_times": {"this_property": ["r²SCAN+rVV10 single point with band energies, 5 runs (12 atoms, 30 k-points): from 5 s (bands at 44 k-points) to 15 s (bands at 320 k-points) on 16 vCPUs (AMD EPYC), summing to 57 s.", "BoltzTraP2, band interpolation and Boltzmann transport (12 atoms, 9 bands, 477 irreducible k-points): 7 s on 4 vCPUs (Intel Xeon).", "Together these used 16 vCPU-minutes."]}}